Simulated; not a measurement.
{"formula": "Na2Sr3NpO6", "space_group": "C2/m", "property": "magnetic ground state among collinear orders", "method": {"name": "r²SCAN", "program": "dft", "known_error": "On compounds of Ce, Yb and the actinides in our tests, it told rightly whether a magnet has a net moment or is an antiferromagnet in 29 of 41, and gave moments to 30 of 43 that have no magnetic order."}, "notes": ["The moments are spins alone, and a site's is that within a sphere whose radius is about 0.4 of its atom's shortest bond.", "The values with spin–orbit coupling rest on a further run, with no atom moved and the spins started along c. All the others leave it out. A small change in an actinide's spin doesn't show that the coupling matters little.", "A partly filled 5f shell has several states in r²SCAN, and a calculation can end in one that is up to 0.1 eV per atom above the lowest, with another gap and another ranking of the magnetic orders.", "The moments on neptunium are the spins alone, without the orbital moment, which opposes the spin and is usually as large or larger. The real moments on neptunium, and their order, may be quite different, or they may vanish.", "r²SCAN puts the filled 5f levels of neptunium too high and the empty ones too low, so the real gap may be much wider than r²SCAN's, as it was by 1.5 to 2 eV in our tests of three dioxides."], "caution": "Some of these results are doubtful; see the notes after them.", "values": {"magnetic_order": "antiferromagnetic", "kind_of_order_is_decided_in_this_method": true, "net_moment_μB_per_formula_unit": 0.0, "site_moments_μB": {"Np": [2.62, -2.62]}, "with_spin_orbit": {"sizes_of_spin_moments_μB": {"Np": 2.49}}, "without_it_on_the_same_k_points": {"sizes_of_spin_moments_μB": {"Np": 2.62}}, "list_of_orders": [{"order": "the ground state's order (spins opposed in all of the Np–Np pairs at 6.07 Å, 2/3 at 6.14 Å and all at 7.06 Å)", "energy_meV_per_magnetic_atom": -0.5}, {"order": "spins opposed in all of the Np–Np pairs at 6.07 Å, 2/3 at 6.14 Å and none at 7.06 Å", "energy_meV_per_magnetic_atom": -0.4}, {"order": "spins opposed in none of the Np–Np pairs at 6.07 Å, 2/3 at 6.14 Å and all at 7.06 Å", "energy_meV_per_magnetic_atom": -0.4}, {"order": "spins opposed in all of the Np–Np pairs at 6.07 Å, none at 6.14 Å and all at 7.06 Å", "energy_meV_per_magnetic_atom": -0.2}, {"order": "parallel spins", "energy_meV_per_magnetic_atom": 0}]}, "structure": {"cell": {"a": 6.147, "b": 10.617, "c": 6.07, "beta": 109.42}, "sites": [["Na", "4g", 0, 0.1657, 0], ["Sr", "2c", 0, 0, 0.5], ["Sr", "4h", 0, 0.3257, 0.5], ["Np", "2b", 0, 0.5, 0], ["O", "4i", 0.2829, 0, 0.2396], ["O", "8j", 0.2309, 0.3492, 0.2396]], "relaxed_in": "r²SCAN", "starting_structure": "a calculated one from the Alexandria database"}, "ground_state": {"method": "r²SCAN", "program": "dft", "energy_above_hull_meV_per_atom": 22}, "notes_on_the_results": {"notes": ["By their coarse meshes of k-points, the list's energies can be several meV off.", "The lowest orders that were compared lie within 1 meV per magnetic atom of each other, so in this method the crystal would order only below about 10 K, if at all, unless other pairs of spins couple more strongly.", "Spins are opposed in all of the Np–Np pairs at 6.07 Å and in 2/3 at 6.14 Å. With its spins parallel, the net moment is 3.00 μB per formula unit, which counts the spin outside the spheres too.", "This is the lowest state found from seven collinear starts. The list's distances and energies, per Np, are from rougher runs with fewer k-points, on the structure relaxed from parallel spins. With the full k-points, and relaxed only where that promised a gain, this state lies 0.5 meV per Np below parallel spins. Relaxing this order promised next to no gain, so its structure is the one to which the parallel start relaxed. The list leaves out further states, from −0.1 up."]}}